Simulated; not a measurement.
{"reaction": "In(iPr-amd)3 → In(iPr-amd)2 + iPr-amd", "what": "Loss of iPr-amd from tris(N,N'-diisopropylacetamidinato)indium as a radical, in the gas", "ligands": {"iPr-amd": "N,N'-diisopropylacetamidinato"}, "about": "Each species is calculated as one uncharged molecule in vacuum, in its lowest form found, whatever its form in a real solid, liquid or vapour. Molecules are chosen to fill series, and some have never been made.", "series": ["Loss of iPr-amd from M(iPr-amd)3 as a radical, in the gas", "Loss of X from InX3 as a radical, in the gas", "Loss of iPr-amd from In(iPr-amd)Z2 as a radical, in the gas"], "method": {"program": "The DFT code, in Gaussian basis sets, with all electrons and scalar relativity (X2C).", "structures": "Shapes, conformers and spins were searched with the learned potential OrbMol-v2. The lowest few of each spin were then relaxed in PBE0-D3(BJ), which also gave the harmonic vibrations. That used x2c-TZVPPall on C and H, and the energies' basis on other atoms.", "energies": "Single points on those structures, each with a search for lower electronic states, in x2c-TZVPPall (quadruple zeta from K on) with added diffuse functions, and with no counterpoise correction. Open shells are unrestricted, and so is a singlet where that lowers it. Each species has the spin that is lowest in ωB97M-V, which is the main method. ωB97M(2) is a double hybrid.", "thermal_terms": "An ideal gas at 1 bar, of rigid rotors with PBE0-D3(BJ)'s unscaled harmonic vibrations. The entropy of modes under about 100 cm⁻¹ is damped by Grimme's formula. Only one conformer counts, so entropies and free energies of floppy molecules are rough. All the methods share these terms, and the spin–orbit shift.", "charges_and_bond_orders": "Intrinsic charges and spin populations come from the DFT code's own form of intrinsic atomic orbitals, and bond orders are Wiberg–Mayer indices in similar orbitals.", "spin_orbit_coupling": "Its shift is that of self-consistent two-component PBE0, in a triple-zeta basis with spin–orbit core potentials on heavy atoms. A light degenerate radical has its first-order lowering instead, and a free F, Cl or Br atom has its hydride's shift plus that lowering (an atom's from the DFT code's built-in PBE atom)."}, "check_against_measurements": "This reaction counts as unchecked, as the check had too few cases like it. On 36 measured main-group bond enthalpies (nearly all to H, halogens or alkyls, and none of them to Ga or In), ωB97M-V is off by a mean of 10 kJ/mol (3.1%), and passes the marks that were set beforehand.", "check_of_the_search": "Of 139 random reactions that were searched again, with 2.5 times the effort and other random starts, 0 of 263 species and 2 of 32 saddles came out over 4 kJ/mol lower. The largest fall in a barrier was 41 kJ/mol (13%). The reaction enthalpies moved by a mean of 0.1 kJ/mol (0.04%). That leaves out 1 whose repeat hadn't ended.", "products_less_reactants": {"enthalpy_at_298_K_kJ_per_mol": {"ωB97M-V": 352.9, "PBE0-D3(BJ)": 329.3, "r²SCAN-D4": 316.7, "ωB97M(2)": 352.8}, "agreement": "The 4 values agree on its sign. They span 36 kJ/mol, or 10% of ωB97M-V's.", "its_parts_kJ_per_mol": {"ωB97M-V electronic energy": 364.4, "spin–orbit shift": -0.1, "PBE0-D3(BJ) zero-point energy": -11.5, "heating to 298 K": 0.2}, "PBE0-D3(BJ)_entropy_at_298_K_J_per_mol_K": 241, "ωB97M-V_Gibbs_energy_at_1_bar_kJ_per_mol": {"298 K": 281, "500 K": 230, "700 K": 180}, "D3(BJ)_dispersion's_part_of_PBE0's_value_kJ_per_mol": 59.9}, "the_broken_bond_in_PBE0-D3(BJ)": {"ligand": "iPr-amd", "binds": "by 2 of its 2 possible donor atoms", "distances_Å": {"In–N": [2.25, 2.266]}, "sum_of_those_bonds'_orders": 0.86, "ligand's_intrinsic_charge_e": -0.34, "ligand's_Bader_charge_e": -0.6, "electronic_energy_to_part_the_unrelaxed_fragments_kJ_per_mol": 375, "their_relaxation_afterwards_kJ_per_mol": {"the rest": -4, "the ligand": -32}}, "ceilings_on_the_rate": {"method": "A rough ceiling, as no path was searched: the equilibrium constant, times the rate at which the two products would rejoin if every collision of hard spheres 5 Å across did so, and at most kT/h. A barrier to rejoining, a change of spin or the need to line up makes the real rate lower, perhaps by powers of ten. It's the forward rate alone, in the high-pressure limit, so a small molecule at a reactor's pressure can be far slower, and a surface far faster. The rates aren't checked against measurements, and an error of 10 kJ/mol changes one 8-fold at 300 °C. The methods share their entropies, whose error can be tenfold too, and isn't in the spread.", "200 °C": {"log10_of_the_rate_per_s": {"ωB97M-V": -16.6, "PBE0-D3(BJ)": -14.0, "r²SCAN-D4": -12.6, "ωB97M(2)": -16.6}, "spread_across_methods_in_powers_of_ten": 4.0, "in_ωB97M-V": {"set_by": "the products' parting", "ΔH_kJ_per_mol": 351, "log10_of_the_prefactor_of_exp(−ΔH/RT)_per_s": 22.2}}, "300 °C": {"log10_of_the_rate_per_s": {"ωB97M-V": -9.8, "PBE0-D3(BJ)": -7.6, "r²SCAN-D4": -6.5, "ωB97M(2)": -9.8}, "spread_across_methods_in_powers_of_ten": 3.3, "in_ωB97M-V": {"set_by": "the products' parting", "ΔH_kJ_per_mol": 350, "log10_of_the_prefactor_of_exp(−ΔH/RT)_per_s": 22.1}}, "400 °C": {"log10_of_the_rate_per_s": {"ωB97M-V": -5.0, "PBE0-D3(BJ)": -3.2, "r²SCAN-D4": -2.2, "ωB97M(2)": -5.0}, "spread_across_methods_in_powers_of_ten": 2.8, "in_ωB97M-V": {"set_by": "the products' parting", "ΔH_kJ_per_mol": 349, "log10_of_the_prefactor_of_exp(−ΔH/RT)_per_s": 22.1}}}, "species": [{"species": "In(iPr-amd)3", "name": "tris(N,N'-diisopropylacetamidinato)indium", "formula": "C24H51InN6", "spin": "singlet", "starts_relaxed": {"by the learned potential": 56, "by DFT, until clearly higher": 1}, "in_PBE0-D3(BJ)": {"bonds_to_the_centre": [{"ligand": "iPr-amd", "count": 3, "binds": "by 2 of its 2 possible donor atoms", "distances_Å": {"In–N": [2.241, 2.269]}, "sum_of_those_bonds'_orders": 0.85, "ligand's_intrinsic_charge_e": -0.34}], "angles_degrees": {"N–In–N": [59, 96, 97, 100, 101, 110, 111, 149, 157, 158]}, "centre's_charge_e": {"intrinsic": 1.01, "Bader": 1.81}, "dipole_moment_D": 0.11, "highest_filled_level_eV": -5.37, "orbital_gap_eV": 5.12, "zero_point_energy_kJ_per_mol": 1925.4, "entropy_at_298_K_J_per_mol_K": 975, "strongest_harmonic_infrared_bands_[cm⁻¹,km/mol]": [[1581, 493], [1598, 1179], [3045, 267], [3123, 307], [3130, 342]], "atoms_Å": "In 0.000 0.000 0.000; C -3.716 -2.436 0.512; C -3.371 -1.009 0.101; C -3.332 -0.883 -1.412; N -2.100 -0.578 0.636; C -1.947 -0.061 1.843; C -3.025 -0.052 2.886; N -0.757 0.467 2.057; C -0.278 0.922 3.338; C 0.306 2.319 3.200; C 0.757 -0.049 3.895; H -2.960 -3.129 0.138; H -3.751 -2.540 1.598; H -4.686 -2.737 0.108; H -4.173 -0.348 0.460; H -4.288 -1.173 -1.853; H -3.103 0.142 -1.707; H -2.554 -1.527 -1.825; H -2.762 -0.732 3.700; H -3.983 -0.366 2.481; H -3.138 0.945 3.314; H -1.108 0.976 4.053; H -0.456 3.031 2.879; H 0.729 2.667 4.145; H 1.100 2.316 2.450; H 1.155 0.304 4.850; H 0.317 -1.035 4.047; H 1.583 -0.152 3.189; C 0.028 -3.449 1.975; C 0.807 -3.315 0.672; C 0.039 -3.934 -0.486; N 1.079 -1.929 0.388; C 2.258 -1.351 0.513; C 3.510 -2.136 0.771; N 2.233 -0.037 0.378; C 3.415 0.785 0.258; C 3.997 1.160 1.617; C 3.063 2.031 -0.535; H -0.901 -2.880 1.909; H 0.607 -3.056 2.812; H -0.217 -4.494 2.183; H 1.747 -3.869 0.783; H -0.876 -3.366 -0.668; H -0.237 -4.969 -0.271; H 0.631 -3.917 -1.402; H 3.494 -2.543 1.784; H 3.586 -2.976 0.080; H 4.401 -1.522 0.668; H 4.190 0.248 -0.308; H 3.268 1.731 2.194; H 4.896 1.771 1.502; H 4.258 0.273 2.197; H 2.300 2.610 -0.011; H 3.940 2.667 -0.675; H 2.660 1.765 -1.513; C -0.198 4.168 -0.380; C -1.210 3.155 -0.898; C -2.382 3.021 0.064; N -0.591 1.868 -1.106; C -0.338 1.353 -2.296; C -0.578 2.126 -3.559; N 0.118 0.115 -2.260; C 0.609 -0.629 -3.393; C 1.933 -1.291 -3.038; C -0.408 -1.663 -3.858; H 0.630 4.287 -1.081; H -0.662 5.145 -0.224; H 0.215 3.832 0.573; H -1.605 3.536 -1.847; H -2.857 3.989 0.238; H -3.130 2.331 -0.330; H -2.034 2.626 1.020; H -1.646 2.318 -3.674; H -0.074 3.093 -3.522; H -0.240 1.590 -4.442; H 0.805 0.048 -4.233; H 2.675 -0.544 -2.753; H 1.797 -1.966 -2.192; H 2.320 -1.863 -3.884; H -0.618 -2.370 -3.052; H -1.347 -1.185 -4.141; H -0.033 -2.226 -4.716"}}, {"species": "In(iPr-amd)2", "name": "bis(N,N'-diisopropylacetamidinato)indium", "formula": "C16H34InN4", "spin": "doublet", "⟨S²⟩_in_ωB97M-V": 0.753, "starts_relaxed": {"by the learned potential": 52, "by DFT, until clearly higher": 2}, "in_PBE0-D3(BJ)": {"bonds_to_the_centre": [{"ligand": "iPr-amd", "count": 2, "binds": "by 2 of its 2 possible donor atoms", "distances_Å": {"In–N": [2.216, 2.334]}, "sum_of_those_bonds'_orders": 0.93, "ligand's_intrinsic_charge_e": -0.31}], "angles_degrees": {"N–In–N": [58, 102, 106, 149]}, "centre's_charge_e": {"intrinsic": 0.62, "Bader": 1.17}, "centre's_intrinsic_spin_population": 0.77, "dipole_moment_D": 1.84, "highest_filled_level_eV": -4.48, "orbital_gap_eV": 2.69, "zero_point_energy_kJ_per_mol": 1281.1, "entropy_at_298_K_J_per_mol_K": 749, "strongest_harmonic_infrared_bands_[cm⁻¹,km/mol]": [[1569, 131], [1583, 921], [3045, 187], [3121, 212], [3129, 259]], "atoms_Å": "In 0.000 0.000 0.000; C -1.596 0.392 4.229; C -1.716 -0.621 3.095; C -2.998 -0.397 2.309; N -0.597 -0.554 2.187; C 0.546 -1.184 2.364; C 0.918 -1.894 3.634; N 1.361 -1.146 1.321; C 2.736 -1.574 1.333; C 3.014 -2.427 0.105; C 3.667 -0.368 1.391; H -1.569 1.407 3.827; H -2.447 0.317 4.911; H -0.682 0.238 4.804; H -1.782 -1.624 3.541; H -3.103 -1.144 1.521; H -3.871 -0.452 2.962; H -2.986 0.588 1.838; H 1.716 -1.351 4.144; H 0.073 -1.970 4.313; H 1.287 -2.897 3.421; H 2.926 -2.192 2.218; H 4.059 -2.742 0.070; H 2.380 -3.314 0.099; H 2.800 -1.855 -0.800; H 4.716 -0.675 1.379; H 3.484 0.280 0.531; H 3.487 0.215 2.296; C 1.183 2.836 2.464; C 0.432 3.186 1.184; C -1.044 3.430 1.460; N 0.573 2.130 0.215; C 1.382 2.165 -0.832; C 2.088 3.424 -1.246; N 1.506 1.016 -1.465; C 2.169 0.852 -2.737; C 1.555 -0.338 -3.458; C 3.674 0.667 -2.578; H 2.247 2.702 2.261; H 0.798 1.899 2.872; H 1.069 3.618 3.218; H 0.855 4.116 0.786; H -1.562 3.732 0.549; H -1.510 2.513 1.824; H -1.182 4.207 2.215; H 2.567 3.316 -2.215; H 1.390 4.261 -1.292; H 2.857 3.677 -0.513; H 1.999 1.735 -3.370; H 0.485 -0.190 -3.604; H 2.025 -0.489 -4.432; H 1.691 -1.248 -2.869; H 4.127 1.517 -2.066; H 3.885 -0.226 -1.987; H 4.159 0.555 -3.551"}}, {"species": "iPr-amd", "name": "the neutral radical of the N,N'-diisopropylacetamidinato ligand", "formula": "C8H17N2", "smiles": "CC([N]C(C)C)=NC(C)C", "spin": "doublet", "⟨S²⟩_in_ωB97M-V": 0.785}], "run_times": ["search over shapes, conformers and spins, with the learned potential OrbMol-v2, 3 runs (27 to 82 atoms): 97 to 2,431 s each on 4 vCPUs (AMD EPYC).", "PBE0-D3(BJ) relaxations and vibrations, in the DFT code (82 atoms): 85 s on one H200.", "single points in four functionals, with PBE0's charges and bond orders, in the DFT code (82 atoms): 69 s on one H200.", "PBE0-D3(BJ) relaxations and vibrations, in the DFT code (55 atoms): 1,623 s on 32 vCPUs (AMD EPYC).", "single points in four functionals, with PBE0's charges and bond orders, in the DFT code (55 atoms): 586 s on 32 vCPUs (Intel Xeon).", "PBE0-D3(BJ) relaxations and vibrations, in the DFT code (27 atoms): 157 s on 8 vCPUs (AMD EPYC).", "single points in four functionals, with PBE0's charges and bond orders, in the DFT code (27 atoms): 99 s on 8 vCPUs (AMD EPYC).", "PBE0 single points without and with spin–orbit coupling, in the DFT code (82 atoms): 108 s on 32 vCPUs (Intel Xeon).", "PBE0 single points without and with spin–orbit coupling, in the DFT code (55 atoms): 744 s on 16 vCPUs (AMD EPYC).", "PBE0 single points without and with spin–orbit coupling, in the DFT code (27 atoms): 185 s on 8 vCPUs (AMD EPYC).", "PBE0-D3(BJ) single points of the two unrelaxed fragments, in the DFT code (55 atoms): 36 s on 32 vCPUs (Intel Xeon)."]}